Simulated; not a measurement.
{"formula": "Ca2GeP2", "space_group": "Cmc2_1", "property": "refractive index and optical absorption", "method": {"name": "r²SCAN by independent particles, moved to HSE06's gap, without excitons, local fields, phonons or spin–orbit coupling", "program": "dft", "known_error": "In our tests on 54 crystals with direct gaps over 1.2 eV, it missed the refractive index measured below the gap by 3% on average, while Abbe numbers were about a quarter too high, and absorption near the edge was often only half the measured."}, "notes": ["Coordinates of k are in the reciprocal axes of the conventional cell."], "caution": "Some of these results are doubtful; see the notes after them.", "values": {"refractive_index_at_long_wavelengths": 3.36, "electronic_permittivity": 11.3, "refractive_index_at_589_nm": 4.06, "refractive_index_at_589_nm_by_polarisation": {"along a": 4.2, "along b": 4.06, "along c": 3.94}, "birefringence_at_long_wavelengths": 0.175, "birefringence_at_589_nm": 0.259, "abbe_number": null, "onset_of_direct_absorption_at_1_per_μm_eV": 1.05, "onset_above_band_gap_eV": 0.4, "onset_of_direct_absorption_at_10_per_μm_eV": 1.9, "direct_absorption_at_589_nm_per_μm": 22, "efficiency_of_an_ideal_solar_cell_0.5_μm_thick_by_direct_absorption_percent": 15.6}, "structure": {"cell": {"a": 3.809, "b": 19.024, "c": 6.204}, "sites": [["Ca", "4a", 0, 0.0357, 0], ["Ca", "4a", 0, 0.1952, 0.2978], ["Ge", "4a", 0, 0.3883, 0.1929], ["P", "4a", 0, 0.1872, 0.7817], ["P", "4a", 0, 0.4192, 0.8246]], "relaxed_in": "r²SCAN", "starting_structure": "a calculated one from the Alexandria database"}, "ground_state": {"method": "r²SCAN", "program": "dft", "energy_above_hull_meV_per_atom": 89, "magnetic_order": "none"}, "notes_on_the_results": {"notes": ["Every transition is moved up by 0.22 eV, which makes the least direct gap 1.05 eV, as in HSE06. The band gap in HSE06 is 0.66 eV, and without phonons nothing is absorbed between the two.", "The transition across r²SCAN's least direct gap, at a point near k = (0, 0.8, 0), is weak: its Kane energy 2|p|²/m is 0.57 eV, as a mean over polarisations (0.00 along a, 1.6 along b and 0.13 along c). The first transition at that point whose mean Kane energy is 1 eV or more lies 1.80 eV higher.", "Some polarisation reaches 1 per μm at 1.05 eV, and at 1.19 eV all of them do, a spread of 0.14 eV. By axis, it is first reached at 1.07 eV along a, 1.05 eV along b and 1.19 eV along c.", "Up to 8 eV, the mean ε₂, smoothed by 0.1 eV, has peaks of 7.5 at 2.2 eV, 12 at 2.9 eV, 16 at 3.9 eV and 12 at 5.1 eV.", "Light of 589 nm lies above the direct gap, so the index there is the real part of a complex one, which we haven't tested and which can change fast with the wavelength. The mean index rises by 0.0097 from 656 to 486 nm, for an Abbe number of 312.3, which doesn't count, since the crystal absorbs at or near those wavelengths.", "Sunlight (AM1.5G) offers 61.1 mA/cm² above the band gap of 0.66 eV, of which a film 500 nm thick on a mirror, with no reflection at its front, absorbs 45.0 by direct transitions. With only the radiative loss of a perfect absorber with that gap, a film's efficiency would be 15.6%. With so indirect a gap a real film also absorbs with a phonon's help, as silicon does, and could be far more efficient.", "The onsets share the error of HSE06's gap. In our tests on 27 semiconductors to which it gave under 1 eV, HSE06 missed the measured gap by 0.2 eV on average.", "The remaining notes are on the crystal's structure and ground state.", "Another structure of this formula, one built by analogy with a form of Ba₂GeP₂, in space group P2_1/c, lies 30 meV per atom below the crystal.", "In r²SCAN, a gap as narrow as this crystal's is often half the real one, or less."]}, "run_times": {"this_property": ["HSE06 single point with band energies (10 atoms, 100 k-points, bands at 7 k-points): 42 s on 16 vCPUs (AMD EPYC).", "r²SCAN single point with independent-particle optics (10 atoms, 162 k-points, 107 bands, k·p interpolation between the k-points): 56 s on 4 vCPUs (AMD EPYC).", "r²SCAN single point with independent-particle optics (10 atoms, 162 k-points, 1 k-point for the optics, 35 empty bands): 30 s on 4 vCPUs (AMD EPYC).", "Together these used 17 vCPU-minutes."]}}